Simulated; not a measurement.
{"formula": "PdGaCrO6", "space_group": "P4_2nm", "property": "Bader charges", "method": {"name": "r²SCAN, with Bader's analysis of the density", "program": "our DFT code", "known_error": "In our tests on over 100 crystals, our DFT code's and VASP's mean charges of an element differed by 0.01 e in the median, and by about 0.3 e at most, in perchlorates, where our DFT code's match a calculation with all the electrons."}, "notes": ["A Bader charge is not an oxidation state: in a salt it's usually smaller, and in an alloy it also counts how the atoms share the space.", "Our own script averages the atoms' charges, and gives any maximum of the density on a bond between two like atoms of a non-metal or metalloid to those atoms.", "The remaining notes are on the crystal's structure and ground state.", "r²SCAN can choose the wrong magnetic order, or give one to a crystal that really has none."], "caution": "The crystal's structure or ground state is in some doubt; see the notes after the results.", "structure": {"cell": {"a": 4.47, "c": 8.937}, "sites": [["Pd", "2a", 0, 0, 0], ["Ga", "2a", 0, 0, 0.3323], ["Cr", "2a", 0, 0, 0.665], ["O", "4c", 0.1887, 0.1887, 0.5045], ["O", "4c", 0.1906, 0.1906, 0.8234], ["O", "4c", 0.2038, 0.2038, 0.1689]], "relaxed_in": "r²SCAN", "starting_structure": "a calculated one from the Alexandria database"}, "values": {"mean_charges_e": {"Pd": 1.61, "Ga": 2.05, "Cr": 2.2, "O": -0.98}, "mean_basin_volumes_Å3": {"Pd": 10.6, "Ga": 6.8, "Cr": 6.4, "O": 10.9}}, "ground_state": {"method": "r²SCAN", "program": "our DFT code", "energy_above_hull_meV_per_atom": 70, "magnetic_order": "antiferromagnetic"}, "notes_on_the_results": {"notes": ["The remaining notes are on the crystal's structure and ground state.", "Without a U, the gap in r²SCAN of a compound with moments on an open d shell can be several times too narrow."]}, "run_times": {"this_property": ["Our DFT code, r²SCAN single point with Bader charges (18 atoms, 216 k-points, spin-polarised): 45 s on 16 vCPUs (AMD EPYC)."]}}